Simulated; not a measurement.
{"formula": "AgIn5Te8", "space_group": "C2", "property": "spin–orbit splittings at the band edges", "method": {"name": "r²SCAN with spin–orbit coupling", "program": "dft", "known_error": "In our tests on 11 semiconductors with no atom heavier than tellurium, r²SCAN's split-off energies were typically 5% under the measured ones (in Carrier and Wei, arXiv:cond-mat/0403409), while its gaps are usually too narrow, and its spin splittings have had only one test against measurement (Sakano et al., arXiv:1205.3005)."}, "notes": ["The bands, and so the gap, were made self-consistent with spin–orbit coupling, with no atom moved.", "Coordinates of k are in the reciprocal axes of the conventional cell.", "The remaining notes are on the crystal's structure and ground state.", "r²SCAN+rVV10 puts Cu's and Ag's filled d levels too high, so such a compound's gap is typically 0.6 to 1.1 eV too narrow, and can close.", "With spin–orbit coupling a gap in r²SCAN+rVV10 is usually too narrow, so it needn't be nearer the real one than the gap without."], "caution": "Some of these results are doubtful; see the notes after them.", "values": {"r²SCAN_gap_without_the_coupling_eV": 0.56, "r²SCAN_gap_with_the_coupling_eV": 0.41, "valence_top_at": "near k = (0, 0, 0.01)", "conduction_bottom_at": "near k = (0, 0, 0.01)", "valence_split_off_energy_eV": 0.54, "valence_spin_splitting_meV": 3, "valence_spin_splitting_coefficient_α_eV_Å": 0.29, "conduction_spin_splitting_meV": 6, "conduction_spin_splitting_coefficient_α_eV_Å": 0.45}, "measured": ["Measured on AgIn5Te8 (alloy, I-42m): band gap 0.99 eV (UV-vis absorption)."], "structure": {"cell": {"a": 8.858, "b": 12.461, "c": 8.863, "beta": 90.23}, "sites": [["Ag", "2a", 0, 0, 0], ["In", "2a", 0, 0.4843, 0], ["In", "2b", 0, 0.0081, 0.5], ["In", "2b", 0, 0.4939, 0.5], ["In", "4c", 0.2369, 0.2458, 0.2454], ["Te", "4c", 0.0185, 0.6318, 0.2478], ["Te", "4c", 0.0333, 0.1346, 0.7537], ["Te", "4c", 0.2425, 0.8598, 0.0234], ["Te", "4c", 0.2445, 0.8602, 0.4747]], "relaxed_in": "r²SCAN+rVV10", "starting_structure": "a calculated one from the Materials Project"}, "ground_state": {"method": "r²SCAN+rVV10", "program": "dft", "energy_above_hull_meV_per_atom": 0, "magnetic_order": "none"}, "notes_on_the_results": {"notes": ["r²SCAN's gap with the coupling, 0.41 eV, is well under HSE06's with spin–orbit coupling, 0.71, which can make the spin splittings many times too large.", "Without the coupling, the valence edge at Γ has three levels within 195 meV. With it, the second pair of levels there lies 117 meV lower than the first, and the third 617 meV lower. That fits one threefold level which the crystal field has split, with a split-off energy of 541 meV, though the levels' orbitals weren't examined.", "Without the coupling, the conduction edge isn't a threefold level that lies clear of the other bands, so it gets no split-off energy.", "Spins at the valence edge: the band's two branches lie 3.5 meV apart. The edge lies 0.007 Å⁻¹ from Γ, where time reversal makes them meet, and under 1 meV higher than the band there. Near Γ they part by 2αk, with a linear coefficient α of 0.29 eV Å roughly along [1 0 1], 0.16 roughly along [1 0 −1], and next to nothing at right angles to both. The spins point towards the point or away from it, in a radial pattern, one way where k lies along [0 1 0] and the other way where it lies across that. Their component along any one axis makes up at most 65% of their squared length, with each direction of k weighted by its splitting squared. Rashba's pattern makes up 2% of the spins' squared length, with the same weights.", "Spins at the conduction edge: the band's two branches lie 6.5 meV apart. The edge lies 0.007 Å⁻¹ from Γ, where time reversal makes them meet, and 1.2 meV lower than the band there. Near Γ they part by 2αk, with a linear coefficient α of 0.45 eV Å roughly along [0 0 1] and 0.08 across it. The spins keep mostly to one axis, roughly along [1 0 0]. Their component along it makes up 95% of their squared length, with each direction of k weighted by its splitting squared. Rashba's pattern makes up 31% of the spins' squared length, with the same weights."]}, "run_times": {"this_property": ["r²SCAN single point, 2 runs (14 atoms): 18 s (3×3×3 k-mesh) and 35 s (72 k-points) on 4 vCPUs (AMD EPYC).", "r²SCAN single point with band energies, 2 runs (14 atoms, 48 k-points): 13 s (bands at 15 k-points) and 32 s (bands at 87 k-points) on 16 vCPUs (AMD EPYC).", "r²SCAN+SOC single point with band energies (14 atoms, 36 k-points, with a search for the band edges over many further k-points): 1.8 min on 16 vCPUs (AMD EPYC).", "Together these used 45 vCPU-minutes."]}}